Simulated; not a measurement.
{"formula": "K2Cu2CrTe4", "space_group": "C2/m", "property": "electric field gradients and quadrupole couplings", "method": {"name": "r²SCAN+rVV10", "program": "dft", "known_error": "In our tests on 74 crystals, none a known magnet or with a U, 83 quadrupole couplings lay typically 10% from the measured ones, but small ones can be far off, and in four salts with nearly degenerate d orbitals Fe's Mössbauer splittings were mostly 1.6 to 3 times too large."}, "notes": ["The gradients are for atoms at rest. Vzz is the tensor's principal value of largest size. A coupling is the size of eQVzz/h, for the isotope's tabulated quadrupole moment Q (Stone, IAEA, INDC(NDS)-0833, 2021). A site's number counts its element's sites in the structure's order.", "Spin–orbit coupling is left out, which can move the gradients at and beside Te. In our tests it moved some heavy elements' by next to nothing, and Bi's in Bi₂Se₃ by over half.", "The gradients are those of the magnetic state, whose order, uneven filling of the orbitals or slight distortion can give a site a gradient or an asymmetry that the structure's symmetry forbids. Where it makes a site's atoms differ, the largest is given. An NQR line leaves out the hyperfine field of that order, which would split it.", "The remaining notes are on the crystal's structure and ground state.", "r²SCAN+rVV10 can give a metal moments that are too large, or that the real one lacks, and can choose the wrong order."], "caution": "Some of these results are doubtful; see the notes after them.", "values": {"sites": {"K": {"Vzz_1e21_V_per_m2": -0.89, "asymmetry": 0.01, "isotope": "39K", "quadrupole_coupling_size_MHz": 1.3, "highest_NQR_line_MHz": 0.648}, "Cu": {"Vzz_1e21_V_per_m2": 2.45, "asymmetry": 0.98, "isotope": "63Cu", "quadrupole_coupling_size_MHz": 13.0, "highest_NQR_line_MHz": 7.5}, "Cr": {"Vzz_1e21_V_per_m2": 1.26, "asymmetry": 0.3, "isotope": "53Cr", "quadrupole_coupling_size_MHz": 4.58, "highest_NQR_line_MHz": 2.32}, "Te1": {"Vzz_1e21_V_per_m2": -17.1, "asymmetry": 0.0}, "Te2": {"Vzz_1e21_V_per_m2": -8.25, "asymmetry": 0.72}}}, "structure": {"cell": {"a": 15.423, "b": 4.052, "c": 8.172, "beta": 110.09}, "sites": [["K", "4i", 0.1307, 0, 0.5636], ["Cu", "4i", 0.3057, 0, 0.0131], ["Cr", "2a", 0, 0, 0], ["Te", "4i", 0.1907, 0, 0.1833], ["Te", "4i", 0.4807, 0, 0.2163]], "relaxed_in": "r²SCAN+rVV10", "starting_structure": "a calculated one from the Alexandria database"}, "ground_state": {"method": "r²SCAN+rVV10", "program": "dft", "energy_above_hull_meV_per_atom": 5, "magnetic_order": "antiferromagnetic", "kind_of_order_is_decided_in_this_method": false}, "notes_on_the_results": {"notes": ["At Cu, a coarser mesh of k-points changes the gradient by 6%.", "By Löwdin's projections, Cu's d orbitals hold 9.78 electrons, and dxy + dx²−y² − (dxz + dyz)/2 − dz² is +0.06, with z along the axis of Vzz. These counts move charge from anions to cations, so they compare only between sites with like neighbours, and to about 0.03 electron. A positive imbalance makes Vzz more positive, but uneven p orbitals, which aren't counted, often outweigh it.", "At K, Cr, Te1 and Te2, a coarser mesh of k-points may change the gradient by up to a quarter, or by 0.04 × 10²¹ V/m² where it is small.", "Where the asymmetry is near 1, Vzz's sign and axis say little.", "The remaining notes are on the crystal's structure and ground state.", "The magnetic order is undecided, since the lowest states are too close to rank with confidence."]}, "run_times": {"this_property": ["r²SCAN+rVV10 single point with electric field gradients, 2 runs (18 atoms, spin-polarised): 97 s (225 k-points) and 3.2 min (432 k-points) on 16 vCPUs (Intel Xeon).", "r²SCAN+rVV10 single point (18 atoms, 240 k-points, spin-polarised): 2.7 min on 16 vCPUs (Intel Xeon).", "Together these used 2.0 vCPU-hours."]}}